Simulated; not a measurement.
{"series": "on hydroxylated α-Al₂O₃(0001), with 15.3 bridging OH per nm²: CoL₂ binds at O–H and loses L as HL", "what_changes": "the ligand L", "about": "These values are gathered from the members' own records, and the series may have further members that aren't given here. A pair of members is compared in the methods that have both. The methods disagree on it if two put it in opposite orders, each by more than any stated margin, and it's otherwise too close to tell if one is within that margin. Signs are counted likewise. A percentage is null where the mean size is within the margin. Agreement between methods doesn't show that they're right.", "quantities": [{"quantity": "the barrier from the lowest earlier minimum on the surface to the saddle, in eV"}, {"quantity": "the largest rise on the whole way from the reactants to the products, any desorption included, in eV"}, {"quantity": "the saddle's energy from the gas, in eV"}, {"quantity": "the adsorption energy, in eV", "methods_and_checks": ["Plane-wave PAW DFT on slabs in the DFT code, with no zero-point terms. A learned potential proposed the structures, r²SCAN+rVV10 converged them, and any other method is a single point on those. This sort of step missed our check against measurements. Against 4 measured apparent activation energies, of silanes with silica's OH and of water with Al–CH₃, with zero-point terms added, r²SCAN+rVV10 was off by 0.27 eV on average (31% of their mean size), and too low in 2. On the same structures the error was 0.26 eV (30%) in HSE06-D3(BJ), 0.28 eV (33%) in rev-vdW-DF2, 0.48 eV (56%) in RPBE. Of 5 differences over 0.3 eV between those cases, r²SCAN+rVV10 had the right sign in 3, and was off by 0.45 eV (55%) on average. One reference was measured in supercritical CO₂, and one is our slope through two measured rates. No barrier of a metal precursor, or on a nitride, was checked. As a rough test of energies, one molecule's ligand exchanges in r²SCAN+rVV10 released this share of a whole cycle's measured heat, which includes the film's condensation: 72% for Al₂O₃. RPBE has no dispersion term, so can put a state that dispersion binds, as it does a large adsorbed molecule, far too high. The methods' agreement is therefore also counted without it."], "members": [{"member": "Cp", "note": "Its own record lists a doubt.", "r²SCAN+rVV10": -0.77, "HSE06-D3(BJ)": -0.84, "rev-vdW-DF2": -0.66, "RPBE": 0.22}, {"member": "iPr-amd", "note": "Its own record lists a doubt. Its largest rise ends at a product far above its lowest.", "r²SCAN+rVV10": -1.25, "HSE06-D3(BJ)": -1.43, "rev-vdW-DF2": -0.94, "RPBE": 1.94, "ωB97M-V": -1.47}], "agreement": {"margin": 0.03, "all methods but RPBE": {"on_each_member's_sign": {"agree": 2, "disagree": 0}, "on_each_pair's_order": {"agree": 1, "disagree": 0}}, "all methods": {"on_each_member's_sign": {"agree": 0, "disagree": 2}, "on_each_pair's_order": {"agree": 0, "disagree": 1}}, "HSE06-D3(BJ) against r²SCAN+rVV10": {"on_each_member's_sign": {"agree": 2, "disagree": 0}, "on_each_pair's_order": {"agree": 1, "disagree": 0}, "mean_difference": -0.125, "mean_absolute_difference_as_percent_of_the_mean_size": 12.4, "mean_absolute_difference_in_changes_between_members_as_percent_of_their_mean_size": 22.9}, "rev-vdW-DF2 against r²SCAN+rVV10": {"on_each_member's_sign": {"agree": 2, "disagree": 0}, "on_each_pair's_order": {"agree": 1, "disagree": 0}, "mean_difference": 0.21, "mean_absolute_difference_as_percent_of_the_mean_size": 20.8, "mean_absolute_difference_in_changes_between_members_as_percent_of_their_mean_size": 41.7}, "RPBE against r²SCAN+rVV10": {"on_each_member's_sign": {"agree": 0, "disagree": 2}, "on_each_pair's_order": {"agree": 0, "disagree": 1}, "mean_difference": 2.09, "mean_absolute_difference_as_percent_of_the_mean_size": 206.9, "mean_absolute_difference_in_changes_between_members_as_percent_of_their_mean_size": 458.3}}}, {"quantity": "the reaction energy, in eV", "methods_and_checks": ["Plane-wave PAW DFT on slabs in the DFT code, with no zero-point terms. A learned potential proposed the structures, r²SCAN+rVV10 converged them, and any other method is a single point on those. This sort of step missed our check against measurements. Against 4 measured apparent activation energies, of silanes with silica's OH and of water with Al–CH₃, with zero-point terms added, r²SCAN+rVV10 was off by 0.27 eV on average (31% of their mean size), and too low in 2. On the same structures the error was 0.26 eV (30%) in HSE06-D3(BJ), 0.28 eV (33%) in rev-vdW-DF2, 0.48 eV (56%) in RPBE. Of 5 differences over 0.3 eV between those cases, r²SCAN+rVV10 had the right sign in 3, and was off by 0.45 eV (55%) on average. One reference was measured in supercritical CO₂, and one is our slope through two measured rates. No barrier of a metal precursor, or on a nitride, was checked. As a rough test of energies, one molecule's ligand exchanges in r²SCAN+rVV10 released this share of a whole cycle's measured heat, which includes the film's condensation: 72% for Al₂O₃. RPBE has no dispersion term, so can put a state that dispersion binds, as it does a large adsorbed molecule, far too high. The methods' agreement is therefore also counted without it."], "members": [{"member": "Cp", "note": "Its own record lists a doubt.", "r²SCAN+rVV10": 0.38, "HSE06-D3(BJ)": -0.25, "rev-vdW-DF2": 1.07, "RPBE": 1.18}, {"member": "iPr-amd", "note": "Its own record lists a doubt. Its largest rise ends at a product far above its lowest.", "r²SCAN+rVV10": -0.61, "HSE06-D3(BJ)": -0.82, "rev-vdW-DF2": -0.31, "RPBE": 0.76, "ωB97M-V": -0.73}], "agreement": {"margin": 0.03, "all methods but RPBE": {"on_each_member's_sign": {"agree": 1, "disagree": 1}, "on_each_pair's_order": {"agree": 1, "disagree": 0}}, "all methods": {"on_each_member's_sign": {"agree": 0, "disagree": 2}, "on_each_pair's_order": {"agree": 1, "disagree": 0}}, "HSE06-D3(BJ) against r²SCAN+rVV10": {"on_each_member's_sign": {"agree": 1, "disagree": 1}, "on_each_pair's_order": {"agree": 1, "disagree": 0}, "mean_difference": -0.42, "mean_absolute_difference_as_percent_of_the_mean_size": 84.8, "mean_absolute_difference_in_changes_between_members_as_percent_of_their_mean_size": 42.4}, "rev-vdW-DF2 against r²SCAN+rVV10": {"on_each_member's_sign": {"agree": 2, "disagree": 0}, "on_each_pair's_order": {"agree": 1, "disagree": 0}, "mean_difference": 0.495, "mean_absolute_difference_as_percent_of_the_mean_size": 100.0, "mean_absolute_difference_in_changes_between_members_as_percent_of_their_mean_size": 39.4}, "RPBE against r²SCAN+rVV10": {"on_each_member's_sign": {"agree": 1, "disagree": 1}, "on_each_pair's_order": {"agree": 1, "disagree": 0}, "mean_difference": 1.08, "mean_absolute_difference_as_percent_of_the_mean_size": 219.2, "mean_absolute_difference_in_changes_between_members_as_percent_of_their_mean_size": 57.6}}}]}